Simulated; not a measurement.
{"formula": "U3Ta2NbC6", "space_group": "C2/m", "property": "plasma frequency and Fermi velocity", "method": {"name": "r²SCAN", "program": "The DFT code and BoltzTraP2 26.3.1", "known_error": "In our tests on 28 metals, its plasma frequencies missed the measured ones by 13% in the median and were mostly too high, most of all in the magnets Fe and FeSn, at 1.7 and 2.6 times the measured."}, "notes": ["BoltzTraP2 interpolated the bands from 1514 irreducible k-points. The sums over the Fermi surface are at 300 K, without spin–orbit coupling. The plasma frequency is Drude's, unscreened. All electrons are taken to have one mean free path λ, which isn't calculated. Correlations that make electrons heavier are left out.", "In reality an actinide's 5f bands are much changed by spin–orbit coupling and by correlation, which are left out, so these figures are only a rough guide wherever those bands reach the Fermi level.", "These are the figures of the magnetic order that is given, and can change much with that order.", "The remaining notes are on the crystal's structure and ground state.", "A partly filled 5f shell has several states in r²SCAN, and a calculation can end in one that is up to 0.1 eV per atom above the lowest, with another gap and another ranking of the magnetic orders. In our tests, r²SCAN's volumes for metals with moments on uranium ran from 4% too small to 7% too large. In our tests against measurement, r²SCAN bound uranium's carbides too weakly, by 0.05 to 0.3 eV per atom, and most where they have least carbon.", "DFT can miss strong correlation in the 5f bands of uranium, so the real states at the Fermi level may be quite different.", "r²SCAN can give a metal moments that are too large, or that the real one lacks, and can choose the wrong order."], "caution": "The crystal's structure or ground state is in some doubt; see the notes after the results.", "structure": {"cell": {"a": 5.63, "b": 9.75, "c": 5.972, "beta": 108.32}, "sites": [["U", "2a", 0, 0, 0], ["U", "4g", 0, 0.3341, 0], ["Ta", "4h", 0, 0.1668, 0.5], ["Nb", "2d", 0, 0.5, 0.5], ["C", "4i", 0.2381, 0, 0.7219], ["C", "8j", 0.2422, 0.332, 0.7227]], "relaxed_in": "r²SCAN", "starting_structure": "a calculated one from the Alexandria database"}, "values": {"plasma_frequency_eV": 2.95, "rms_fermi_velocity_1e5_m_per_s": 2.43, "resistivity_times_mean_free_path_1e-16_ohm_m2": 15.9, "lowest_plasma_frequency_eV": 2.19, "highest_plasma_frequency_eV": 3.28, "resistivity_times_mean_free_path_along_best_axis_1e-16_ohm_m2": 12.6, "resistivity_times_mean_free_path_along_worst_axis_1e-16_ohm_m2": 30.8}, "ground_state": {"method": "r²SCAN", "program": "dft", "energy_above_hull_meV_per_atom": 0, "magnetic_order": "antiferromagnetic"}, "notes_on_the_results": {"notes": ["The plasma frequency is 3.28 eV along a, 3.24 along b and 2.19 normal to the ab plane, with a root mean square of 2.95. On their own k-mesh, these sums have 0.73 states per eV and atom at the Fermi level.", "The resistivity times λ is 12.6 × 10⁻¹⁶ Ω m² along a, 13.0 along b and 30.8 normal to the ab plane, with a harmonic mean of 15.9.", "The remaining notes are on the crystal's structure and ground state.", "The ground state's moments on uranium are the spins alone, without the orbital moments that spin–orbit coupling brings. The real moments on uranium, and their order, may be quite different, and in many such metals they vanish."]}, "run_times": {"this_property": ["r²SCAN single point with band energies, 11 runs (24 atoms, 300 k-points, spin-polarised): from 68 s (bands at 379 k-points) to 11 min (bands at 320 k-points) on 16 vCPUs, summing to 33 min.", "BoltzTraP2, band interpolation and Boltzmann transport, 4 runs (24 atoms): from 5 s (22 bands, 78 irreducible k-points) to 18 s (24 bands, 1,514 irreducible k-points) on 4 vCPUs (AMD EPYC), summing to 36 s.", "Together these used 8.9 vCPU-hours."]}}